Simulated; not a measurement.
{"fragment": "Rh(CH2CHCH2)3", "formula": "RhC9H15", "covered_by": "H*, 20 in the cell, or 11.2 a nm²", "face": "Rh(211)", "about": "Part of a network of reactions for the thermal atomic layer deposition of Rh on itself. The slab was cut from the crystal at rev-vdW-DF2's lattice (a = 3.811 Å), and is 8.4 Å thick, with its lowest 50% of atoms held. It has (111) terraces three atoms wide, between (100) steps. In rev-vdW-DF2's tests of this slab with Cl, CO and an adatom, a finer k-mesh than the energies' moved an energy of adsorption by up to 0.02 eV (1.3%), a wider cell (where the site was the same) by 0.006 eV (0.4%), and more held layers by 0.03 eV (1.7%), where the percentages are of those energies' mean size. The clean slab has no moment in rev-vdW-DF2, but r²SCAN+rVV10 has a magnetic state that is 2 meV an atom lower, which isn't used.", "method": "Plane-wave PAW DFT in our DFT code. rev-vdW-DF2 made the structures and vibrations, from starts that learned potentials proposed, and r²SCAN+rVV10, optB88-vdW and RPBE are single points on those structures. optB88-vdW is close kin to rev-vdW-DF2, so their agreement shows little. RPBE has no dispersion, so it binds large fragments too weakly, to the slab and to each other. A star marks what is adsorbed. Energies are electronic, with no zero-point energy unless they say so. PET-MAD ran with D3 dispersion. The slab is Rh120, with its lowest 60 atoms held, in a cell of 1.78 nm² by 25 Å, with a dipole correction. Its k-mesh is 2×2 shifted for structures and 2×2 shifted for energies, which are extrapolated from a Gaussian smearing of 0.2 eV. Each energy had a search for lower electronic states. rev-vdW-DF2's also tested for a magnet, and the other methods have spin only where it found one. In a bond or a structure the slab's atoms are marked (s) and the layer's (l), and z is from the slab's highest atom under the layer alone. Atoms count as bonded within 1.22 times the sum of their covalent radii plus 0.1 Å, and hollows of different stacking aren't told apart. Wavenumbers are with the slab held still, so by the reduced mass the stretch of a bond to one of its atoms is too low, by up to about half where that atom is much the lighter. The layer is held still too, so the stretch of a heavy atom's bond to one of its light atoms can be several times too low. The layer's copies are spectators, and whatever the equation names is added to them. Every structure has that same count, which stay whole on the slab but are arranged anew, and its energy is taken against the layer alone, as its own search arranged it, which needn't be the lowest way. What is added can squeeze the spectators into the rest of a small cell, which can cost more than on a wide face at this coverage. Only a metal atom that is added, bare or in a complex, may bond to spectators, and not if one of its ligands is their like. Any other bond to one counts as another species, and so as another step. Whether such a layer would form, or last at a process's temperature, isn't tested here.", "the_layer_alone_in_rev-vdW-DF2": {"copies_by_their_bonds": {"H to 2 Rh": 10, "H to 3 Rh": 10}}, "known_errors": ["Against 9 binding energies of H, O and small molecules on Ru, Rh and Ir, derived from measurements, the mean absolute error was 0.33 eV (29% of the mean size) in rev-vdW-DF2, 0.49 (43%) in r²SCAN+rVV10, 0.33 (29%) in optB88-vdW and 0.29 (25%) in RPBE. In rev-vdW-DF2, all of them were too strong. RPBE's error is mostly that of NH₃ and two alkanes, which it binds too weakly or not at all. In rev-vdW-DF2, 7 differences between them of over 0.2 eV (0.61 on average) were 25% off, and 100% had the right sign. So rev-vdW-DF2 missed our pass mark (0.2 eV and 25%, with differences under 50% off and 85% right in sign). Trends between faces are barely tested. No measured case had a halogen, a precursor or a large ligand, or was on Mo or a compound.", "In all 26 whole reactions that were checked against tabulated enthalpies (of metal halides, carbonyls and RuO₄), all four methods put the way from the gaseous precursor to the film too far uphill, by a mean 1.6 to 1.9 eV a molecule (47% to 57% of the mean size). Their spread doesn't show this error, and how it's shared among the steps is unknown.", "That check is of clean faces. Among spectators only two values were checked, water's binding among O on Ru and CO's barrier to burning among O on Rh (with 0.44 of a layer, against the measured 0.5), and the mean absolute error was 0.18 eV (20% of the mean size) in rev-vdW-DF2, 0.33 (37%) in r²SCAN+rVV10, 0.18 (21%) in optB88-vdW and 0.27 (30%) in RPBE. These are too few for a pass.", "A lower arrangement may exist. A fragment that is no step's reactant has seldom had such a start.", "Of 161 random states and tops on covered faces, a search twice as long from another seed found one lower by over 0.1 eV for 29 (18%), by 1.12 eV at most, and only a higher one for 25. It found one for 1 of the 2 that had none.", "In 14 random cases with no spin in the narrower cells, VASP's r²SCAN+rVV10 gave the saddles' heights over their two ends within 0.008 eV of this program's on average (1.0% of their mean size), and 0.04 eV at worst."], "search": "The learned potential PET-MAD relaxed 56 starts, and then 32 changes to the lowest. The starts brought the free molecule down onto the layer or into a hole in it, or took its poses from the clean face, so a lower form may lie behind a barrier. Some were set aside, as it broke up (1 start). Another learned potential relaxed the lowest again. DFT relaxed 4 of the proposed structures.", "reaction": "Rh(CH2CHCH2)3(g) → Rh(CH2CHCH2)3*", "its_energy_eV": {"covered": {"rev-vdW-DF2": -2.52, "r²SCAN+rVV10": -3.24, "optB88-vdW": -2.22, "RPBE": 0.26, "range": "3.50 eV, 170% of their mean size (1.02 eV without RPBE)", "signs": "differ, but only by RPBE's"}, "clean": {"rev-vdW-DF2": -4.3, "r²SCAN+rVV10": -4.99, "optB88-vdW": -4.16, "RPBE": -1.69}}, "rise_from_the_clean_face_eV": {"rev-vdW-DF2": 1.77, "r²SCAN+rVV10": 1.74, "optB88-vdW": 1.94, "RPBE": 1.95, "range": "0.21 eV, 11% of their mean size (0.20 eV without RPBE)", "signs": "agree"}, "in_rev-vdW-DF2": {"bonded": "Rh to 5 Rh; C to 1 Rh (×5); C to 2 Rh; H to 1 Rh; Rh to a spectator's H", "bonded_on_the_clean_face": "Rh to 5 Rh; C to 1 Rh (×3); C to 2 Rh (×3); H to 1 Rh (×2)", "bonds_to_the_slab_Å": {"Rh1–Rh(s)": [2.61, 2.77, 2.85, 2.9, 3.03], "C5–Rh(s)": [2.27], "C7–Rh(s)": [2.15], "C10–Rh(s)": [2.22, 2.3], "H12–Rh(s)": [2.0], "C13–Rh(s)": [2.22], "C21–Rh(s)": [2.23], "C23–Rh(s)": [2.18]}, "own_bonds_Å": {"Rh1–C2": 2.18, "C2–C5": 1.48, "C5–C7": 1.42, "C10–C13": 1.43, "Rh1–C15": 2.11, "C13–C15": 1.46, "Rh1–C18": 2.15, "C18–C21": 1.47, "C21–C23": 1.41}, "bader_charge_e": -0.08, "bader_charges_e": {"Rh1": 0.33, "C2": -0.09, "C5": -0.06, "C7": -0.12, "C10": -0.17, "C13": -0.06, "C15": -0.08, "C18": -0.07, "C21": -0.07, "C23": -0.09}, "work_function_eV": {"the_layer_alone": 5.7, "with_it": 4.62}, "wavenumbers_cm-1": "71 92 101 113 131 141 164 174 181 195 219 241 277 318 319 346 377 389 399 411 432 494 520 544 690 706 709 714 731 746 859 880 893 899 906 923 925 936 957 982 1012 1020 1032 1047 1070 1163 1170 1176 1181 1189 1214 1334 1342 1371 1377 1401 1421 1426 1435 1469 2622 2894 2915 2938 2946 2951 2978 3017 3027 3041 3042 3055 3064 3070 3105", "to_the_nearest_spectators_Å": ["Rh1–H(l) 1.98", "C23–H(l) 2.44", "H12–H(l) 2.45"], "structure_Å": "Rh1 0.00 0.00 1.01; C2 1.78 0.48 2.18; H3 1.93 1.56 2.04; H4 1.39 0.31 3.20; C5 3.07 -0.24 2.06; H6 3.07 -1.29 2.39; C7 4.30 0.46 2.07; H8 4.27 1.56 2.15; H9 5.20 0.02 2.51; C10 -2.17 -3.12 1.88; H11 -3.19 -3.30 2.22; H12 -1.49 -4.02 1.97; C13 -1.54 -1.89 2.27; H14 -2.17 -1.21 2.85; C15 -0.11 -1.64 2.33; H16 0.23 -1.31 3.32; H17 0.51 -2.45 1.93; C18 -0.86 1.25 2.53; H19 -0.96 0.57 3.39; H20 -0.11 2.02 2.74; C21 -2.14 1.85 2.13; H22 -2.11 2.94 1.98; C23 -3.41 1.25 2.22; H24 -4.30 1.88 2.24; H25 -3.53 0.28 2.71; Rh(s) -0.56 1.36 -1.43; Rh(s) -0.02 -1.25 -1.46; Rh(s) 1.85 0.49 -0.76; Rh(s) -2.15 -1.74 0.14; Rh(s) -2.73 0.98 0.17; Rh(s) 4.18 -0.36 0.09; Rh(s) -1.67 -4.37 0.01; H(l) 0.45 1.70 0.09; H(l) -3.44 -0.63 0.66; H(l) -2.46 -5.87 0.69"}, "doubts": ["Some of these results are doubtful; see the notes after them."], "notes_on_the_results": {"doubts": ["In rev-vdW-DF2 2 of 4 starts of Rh(CH2CHCH2)3* on the clean face didn't stay as they were. The lowest of those became Rh(CH2CHCH2)2* + CH2CHCH2*, 0.73 eV below the given state, which may be short-lived.", "On PET-MAD 13 of 112 starts of Rh(CH2CHCH2)3* on the clean face broke up, so it may split as it lands. Its state is only the lowest that stayed whole."]}, "run_times": ["a search for a fragment's layers with the learned potential PET-MAD (162 atoms): 3,652 s on 16 vCPUs (AMD EPYC).", "anneals by molecular dynamics, and relaxations with a learned potential, and not DFT (140 atoms): 106 s on one shared H100.", "relaxations with a learned potential, and not DFT, 2 runs (140 to 165 atoms): 1 to 2 s each on one shared H100.", "rev-vdW-DF2 relaxation of a slab in our DFT code, 8 runs (140 to 165 atoms): 114 to 741 s each on 16 vCPUs (AMD EPYC, Intel Xeon).", "rev-vdW-DF2 single point on a slab in our DFT code, with a search for lower electronic states, 7 runs (140 to 165 atoms): 67 to 1,601 s each on 16 vCPUs (AMD EPYC, Intel Xeon).", "a search for a fragment's poses with the learned potential PET-MAD (145 atoms): 4,305 s on 16 vCPUs (Intel Xeon).", "a search for a fragment's poses among spectators with the learned potential PET-MAD (165 atoms): 2,199 s on 16 vCPUs (Intel Xeon).", "r²SCAN+rVV10 single point on a slab in our DFT code, with a search for lower electronic states, 4 runs (140 to 165 atoms): 224 to 1,058 s each on 16 vCPUs (AMD EPYC, Intel Xeon).", "optB88-vdW single point on a slab in our DFT code, with a search for lower electronic states, 4 runs (140 to 165 atoms): 86 to 218 s each on 16 vCPUs (AMD EPYC, Intel Xeon).", "RPBE single point on a slab in our DFT code, with a search for lower electronic states, 4 runs (140 to 165 atoms): 63 to 331 s each on 16 vCPUs (AMD EPYC, Intel Xeon).", "rev-vdW-DF2 force constants of an adsorbate by finite differences in our DFT code, 5 runs (165 atoms): 1,435 to 4,970 s each on 16 vCPUs (AMD EPYC, Intel Xeon).", "rev-vdW-DF2 relaxation with a molecule's height held in our DFT code, with the learned potential PET-MAD choosing the steps, 2 runs (165 atoms): 1,151 to 1,195 s each on 16 vCPUs (AMD EPYC, Intel Xeon)."]}